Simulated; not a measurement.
{"formula": "Pb(O2)Br2", "space_group": "C2/m", "property": "magnetic ground state among collinear orders", "method": {"name": "r²SCAN+rVV10", "program": "dft", "known_error": "On insulators without a U in our tests, it told rightly whether a magnet has a net moment or is an antiferromagnet in 124 of 135, missed measured ordered moments by 0.4 μB on average, and gave an order to 9 of 22 that really have none. Its competing phases and elements may have used any of our builds. Put on one zero, their energies agreed within 0.13 meV per atom in nine of ten, but about one magnetic run in fifty ended in another state."}, "notes": ["The moments are spins alone, and a site's is that within a sphere whose radius is about 0.4 of its atom's shortest bond.", "The values with spin–orbit coupling rest on a further run, with no atom moved and the spins started along c. All the others leave it out.", "Where the moments lie on non-metals, the gap in r²SCAN+rVV10 can be far narrower than a hybrid functional's.", "With spin–orbit coupling a gap in r²SCAN+rVV10 is usually too narrow, so it needn't be nearer the real one than the gap without."], "caution": "Some of these results are doubtful; see the notes after them.", "values": {"magnetic_order": "antiferromagnetic", "kind_of_order_is_decided_in_this_method": true, "net_moment_μB_per_formula_unit": 0.0, "site_moments_μB": {"O": [0.57, -0.57]}, "with_spin_orbit": {"sizes_of_spin_moments_μB": {"O": 0.57}}, "without_it_on_the_same_k_points": {"sizes_of_spin_moments_μB": {"O": 0.57}}, "list_of_orders": [{"order": "the ground state's order (spins opposed in all of the O–O pairs at 3.42 Å, none at 6.38 Å and all at 8.41 Å)", "energy_meV_per_magnetic_atom": -0.8}, {"order": "spins opposed in all of the O–O pairs at 3.42 Å, none at 6.38 Å and none at 8.41 Å", "energy_meV_per_magnetic_atom": -0.8}, {"order": "spins opposed in half of the O–O pairs at 3.42 Å, all at 6.38 Å and none at 8.41 Å", "energy_meV_per_magnetic_atom": -0.5}, {"order": "spins opposed in half of the O–O pairs at 3.42 Å, all at 6.38 Å and all at 8.41 Å", "energy_meV_per_magnetic_atom": -0.5}, {"order": "parallel spins", "energy_meV_per_magnetic_atom": 0}]}, "structure": {"cell": {"a": 7.546, "b": 4.414, "c": 8.784, "beta": 98.39}, "sites": [["Pb", "2a", 0, 0, 0], ["Br", "4i", 0.3677, 0, 0.1934], ["O", "4i", 0.075, 0, 0.4838]], "relaxed_in": "r²SCAN+rVV10", "starting_structure": "a calculated one from the Alexandria database"}, "ground_state": {"method": "r²SCAN+rVV10", "program": "dft", "energy_above_hull_meV_per_atom": 37}, "notes_on_the_results": {"notes": ["By their coarse meshes of k-points, the list's energies can be several meV off.", "The lowest orders that were compared lie within 1 meV per magnetic atom of each other, so in this method the crystal would order only below about 10 K, if at all, unless other pairs of spins couple more strongly.", "Spins are parallel out to 1.21 Å, and opposed in all of the O–O pairs at 3.42 Å and in all at 4.37 Å.", "This is the lowest state found from 12 collinear starts. The list's distances and energies, per O, are from rougher runs with fewer k-points, on the structure relaxed from parallel spins. With the full k-points, and relaxed only where that promised a gain, this state lies 0.8 meV per O below parallel spins. Relaxing this order promised next to no gain, so its structure is the one to which the parallel start relaxed. The list leaves out further states, from −0.5 up."]}}